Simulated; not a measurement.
{"formula": "NaGdRe4O16·4H2O", "space_group": "P-4n2", "property": "Mössbauer parameters", "of": {"nucleus": "155Gd"}, "method": {"name": "r²SCAN", "program": "dft", "known_error": "In our tests its isomer shifts missed 17 measured ones by 0.02 mm/s on average, of a range of 0.7."}, "notes": ["The parameters are for atoms at rest. Velocities are for the γ ray of 86.5 keV. The coupling is eQVzz, for the ground level's tabulated quadrupole moment Q of +1270 mb (Stone, IAEA, INDC(NDS)-0833, 2021).", "The isomer shift is against a source in SmPd₃, from the density at the nucleus by a straight line that is fitted to the measured shifts of 17 sites. Thirteen of those sites are in closely related silicides, and none is in an oxide. In our tests on three metals, Vzz was 0.4 to 1.6 times the measured one.", "Spin–orbit coupling is left out, which can move the gradients at and beside Gd and Re. In our tests it moved some heavy elements' by next to nothing, and Bi's in Bi₂Se₃ by over half.", "The gradients are those of the magnetic state, whose order, uneven filling of the orbitals or slight distortion can give a site a gradient or an asymmetry that the structure's symmetry forbids.", "The remaining notes are on the crystal's structure and ground state.", "The gap in r²SCAN is typically 20 to 30% too narrow, by our tests.", "r²SCAN can choose the wrong magnetic order, or give one to a crystal that really has none."], "caution": "The crystal's structure or ground state is in some doubt; see the notes after the results.", "values": {"sites": {"Gd": {"isomer_shift_mm_per_s": 0.6, "quadrupole_coupling_mm_per_s": -4.26, "Vzz_1e21_V_per_m2": -9.67, "asymmetry": 0.63, "Vzz_axis": "at right angles to c"}}}, "structure": {"cell": {"a": 12.476, "c": 5.731}, "sites": [["Na", "2a", 0, 0, 0], ["Gd", "2c", 0, 0.5, 0.25], ["Re", "8i", 0.0918, 0.2098, 0.4445], ["O", "8i", 0.0225, 0.141, 0.6562], ["O", "8i", 0.0511, 0.1699, 0.1696], ["O", "8i", 0.0591, 0.6463, 1.014], ["O", "8i", 0.0631, 0.3463, 0.4656], ["O", "8i", 0.1913, 0.7726, 0.5168], ["H", "8i", 0.0225, 0.7151, 0.0175], ["H", "8i", 0.1352, 0.6618, -0.0074]], "relaxed_in": "r²SCAN", "starting_structure": "a measured one from the Crystallography Open Database"}, "ground_state": {"method": "r²SCAN", "program": "dft", "energy_above_hull_meV_per_atom": 4, "magnetic_order": "ferromagnetic", "kind_of_order_is_decided_in_this_method": false}, "notes_on_the_results": {"notes": ["No hyperfine field is given, since in our tests at Eu and Gd its contact part was 3 to 8 times the whole measured field.", "The remaining notes are on the crystal's structure and ground state.", "The crystal's relaxation moved far from the starting structure.", "The magnetic order is undecided, since the lowest states are too close to rank with confidence."]}, "run_times": {"this_property": ["r²SCAN single point with electric field gradients (68 atoms, 63 k-points, spin-polarised): 2.9 min on 16 vCPUs (AMD EPYC)."]}}